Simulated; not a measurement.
{"material": "amorphous SiO₂/largely crystalline HfO₂ with an oxide layer of 50% Sm and 50% V", "family": "dipole layers between amorphous silica and largely crystalline hafnia", "design": {"dopant": "Sm", "codopant": "V", "share": 50}, "added_cations_1e14_per_cm2": {"Sm": 3.63, "V": 3.63}, "method": "Learned potentials made this structure. NEP89 quenched the two films, and PET-MAD relaxed them, and then, with every mass set to 25 u, melted the middle of the stack at 5000 K, held it at 3200 K for 4.5 ps, cooled it to 1400 K in 9 ps and then to 100 K, and relaxed it. r²SCAN in our DFT code at 500 eV (PAW, Γ point, dipole correction) then relaxed it for up to 12 steps, towards 0.12 eV/Å. Atoms tagged 0 stayed where the potentials put them, and those tagged 2 moved as one body. The undoped stacks' and crystalline oxides' values were calculated beforehand in our DFT code, with the same PAW files. A threshold shift is the vacuum step of a blank, which is the same stack with a layer of HfO₂, less this stack's. The learned potential is poor for open 4f shells, so it melted Y in place of Sm, and only the DFT relaxation tells the two apart. There Sm is trivalent, with its 4f electrons held in the core, so their levels are left out of the gap.", "check_against_measurements": "This method missed its check: for six elements, differences between mean shifts were 0.32 V off, where 0.25 was allowed and predicting no change gives 0.44. That supports a large change's direction, and not its size. The other quantities are unchecked. No measured shift was compared for Sm. No measured shift was compared for V.", "limits": "There is no silicon channel, gate metal or fixed charge, and the layer was put at the interface by hand. The potentials have no explicit long-range electrostatics. PET-MAD's energies favour large dipoles more than r²SCAN's do, so it probably exaggerates differences between layers. The slab's free faces can set its gap. The melt's height is fixed by an assumed volume for each oxide, which the added thickness mostly repeats.", "note": "This is one small glass. Its step scatters from glass to glass by 0.6 to 1.2 V, depending on the layer, so only the mean of many is a prediction. A state's shares are as our DFT code divides it among the atoms, and another division would give other shares.", "caution": "Some of these results are doubtful; see the notes after them.", "zero_of_the_shifts": "The blank only adds HfO₂ to HfO₂, which should shift nothing, yet its vacuum step lies 0.26 ± 0.05 V from that of the stack with no layer, for an unknown cause. So the zero of these shifts is unsure by about that much, and those from the blank were mostly more negative than the measured ones. This layer's mean shift is negative from the blank and positive from the stack with no layer, so the calculation doesn't show which way it moves a threshold.", "threshold_shift_of_all_cells_V": {"mean": -0.241, "standard_error": 0.066, "cells": 127, "mean_from_the_stack_with_no_layer": 0.026}, "r2SCAN": {"vacuum_step_hafnia_less_silica_eV": -0.533, "slab_gap_eV": 2.333, "highest_filled_state_shares": {"O": 0.95, "Si": 0.0, "Hf": 0.05, "V": 0.0, "Sm": 0.0}, "lowest_empty_state_shares": {"O": 0.27, "Si": 0.0, "Hf": 0.04, "V": 0.69, "Sm": 0.0}, "threshold_shift_V": -0.638, "largest_force_left_eV_per_angstrom": 0.063, "dopants": {"Sm": {"effective_coordination_number": 5.73, "oxygen_bond_angstrom": 2.32, "share_of_its_oxygens_on_Si": 0.38, "share_of_its_oxygens_on_Hf": 0.62}, "V": {"effective_coordination_number": 3.86, "oxygen_bond_angstrom": 1.729, "share_of_its_oxygens_on_Si": 0.19, "share_of_its_oxygens_on_Hf": 0.56}}, "Si_O_Si_bridges": 42, "oxygens_on_one_Si": 12, "O_O_bonds": 0}, "structure_from_the_learned_potentials": {"cell_angstrom": [10.5, 10.5, 30.0], "elements": "O O O O O Si Si O O O O O O O Si O O Si O O O Si Si Si Si O O Si O O O Si O Si O O O O O O O Si O O O Si O Si O O Si Si O O Si O Si O O Si Si O O O Si O Si O O Si O Si Hf Hf Hf Hf Hf O O O O Hf O O Hf O Hf Hf Hf O O O O Hf O Hf O O O O O O O O O O O O O O O Hf Hf O Hf O Hf O O O Hf O Hf O O O O Hf O Hf O Hf Hf Hf O O O O O O O O O Hf O V O V O O O O O V V O O O O O O O Sm Sm Sm O Sm O", "tags": "111011110011111000011110100010110000011011011000010000010010110001100001212121212122212122111222111222212211211212212212111122111111212212212211111111111111111111111111", "positions_angstrom": [[3.925, 8.567, 13.194], [2.255, 8.293, 11.06], [2.091, 4.859, 10.308], [6.349, 4.383, 5.965], [6.996, 8.762, 9.765], [2.565, 7.888, 12.694], [1.414, 5.361, 11.726], [1.53, 1.94, 19.126], [3.03, 7.819, 6.317], [0.044, 4.913, 8.695], [10.27, 0.262, 10.24], [7.913, 0.885, 11.043], [6.201, 7.271, 11.715], [5.816, 8.548, 15.751], [2.459, 1.248, 17.963], [4.617, 9.996, 6.485], [5.6, 1.878, 5.971], [1.66, 4.864, 8.752], [2.139, 3.711, 7.719], [0.199, 6.41, 11.466], [8.262, 5.919, 10.755], [6.543, 1.632, 11.446], [2.492, 9.076, 9.643], [7.954, 4.515, 6.229], [6.612, 5.994, 10.814], [3.749, 8.804, 8.666], [10.024, 2.492, 7.651], [2.183, 3.877, 6.098], [6.358, 2.688, 10.214], [4.959, 3.397, 8.044], [10.106, 1.737, 12.295], [9.365, 7.115, 10.986], [3.728, 3.622, 5.668], [8.817, 10.15, 6.365], [9.662, 0.844, 5.633], [1.021, 2.878, 5.503], [1.15, 9.013, 8.664], [5.124, 0.805, 11.499], [6.234, 6.309, 9.269], [2.187, 6.271, 8.156], [6.727, 2.523, 12.784], [3.594, 1.188, 11.092], [5.723, 0.973, 8.444], [9.702, 8.123, 9.761], [2.67, 0.064, 10.33], [6.803, 7.678, 8.516], [1.872, 5.429, 5.69], [10.202, 9.527, 9.148], [5.679, 7.827, 7.347], [1.923, 0.026, 17.071], [5.149, 3.364, 6.417], [10.038, 2.383, 6.023], [9.385, 9.998, 7.866], [8.171, 4.303, 7.844], [5.798, 0.552, 6.862], [3.776, 2.305, 9.951], [9.48, 3.697, 8.593], [8.848, 3.365, 5.483], [2.465, 8.037, 16.178], [4.233, 8.568, 7.152], [7.098, 8.6, 11.457], [9.3, 2.915, 10.006], [7.244, 10.468, 6.482], [8.555, 5.945, 5.712], [9.135, 7.288, 6.432], [2.768, 1.453, 12.432], [5.199, 2.335, 9.171], [8.223, 7.359, 7.791], [0.26, 7.228, 6.609], [1.817, 6.752, 6.645], [8.934, 8.699, 5.63], [9.38, 1.555, 10.886], [0.962, 1.3, 24.081], [4.872, 4.749, 20.352], [3.557, 3.051, 22.996], [8.008, 3.241, 19.148], [8.805, 6.551, 22.973], [1.537, 5.704, 17.383], [2.44, 4.799, 22.7], [7.218, 10.313, 17.376], [7.685, 4.802, 22.688], [2.071, 4.08, 18.375], [4.928, 3.055, 24.47], [7.37, 10.045, 24.506], [6.222, 1.299, 24.092], [9.078, 6.503, 20.913], [3.558, 6.552, 22.993], [0.889, 9.52, 15.575], [8.803, 10.05, 22.972], [2.114, 3.048, 24.517], [8.424, 8.572, 18.947], [2.939, 8.183, 18.745], [6.577, 1.798, 19.652], [6.222, 4.8, 24.089], [10.172, 3.05, 24.448], [0.966, 4.798, 24.083], [3.562, 10.054, 20.908], [6.766, 0.609, 14.772], [3.918, 0.734, 18.516], [4.967, 1.307, 22.511], [4.967, 8.301, 22.509], [7.371, 6.551, 24.504], [2.112, 6.551, 24.51], [7.831, 2.884, 17.129], [7.686, 8.3, 22.685], [10.214, 1.304, 22.491], [8.916, 10.18, 20.911], [2.681, 2.583, 17.035], [10.215, 8.304, 22.493], [6.617, 9.674, 12.5], [6.665, 4.602, 19.678], [6.224, 8.298, 24.088], [7.636, 10.496, 19.323], [7.37, 3.052, 24.506], [0.966, 8.302, 24.08], [0.335, 8.263, 17.47], [3.555, 10.054, 22.992], [4.926, 10.054, 24.464], [5.986, 9.884, 20.324], [2.111, 10.051, 24.513], [9.988, 8.382, 20.249], [4.057, 6.55, 20.85], [8.187, 1.075, 15.925], [9.527, 10.085, 15.736], [10.173, 6.552, 24.447], [4.926, 6.552, 24.469], [4.013, 2.97, 20.835], [4.497, 8.398, 20.222], [8.632, 8.212, 11.944], [4.802, 1.127, 20.385], [0.745, 9.897, 20.068], [7.158, 8.139, 17.3], [8.803, 3.051, 22.973], [10.472, 1.195, 20.361], [2.439, 1.303, 22.698], [10.214, 4.799, 22.495], [3.818, 4.685, 18.693], [2.441, 8.304, 22.7], [4.965, 4.805, 22.51], [9.163, 1.318, 18.849], [10.17, 10.056, 24.446], [7.686, 1.3, 22.695], [7.886, 6.478, 16.753], [5.458, 9.665, 14.146], [0.691, 6.785, 19.707], [10.399, 3.528, 13.912], [9.131, 2.947, 20.843], [1.752, 7.42, 17.656], [9.102, 2.576, 14.774], [1.312, 8.612, 13.539], [1.259, 0.593, 14.463], [5.811, 4.816, 11.583], [5.52, 8.094, 18.45], [10.327, 5.334, 20.238], [5.792, 3.978, 13.15], [9.561, 4.714, 18.845], [9.754, 5.016, 14.302], [4.073, 0.178, 15.21], [2.467, 6.255, 12.623], [6.557, 4.778, 14.377], [1.18, 3.37, 14.933], [0.835, 4.039, 12.408], [4.098, 9.36, 17.024], [8.199, 4.625, 15.798], [1.046, 0.082, 12.391], [4.297, 3.501, 13.677], [2.934, 2.003, 14.705], [1.254, 4.337, 20.232]]}, "structure_after_r2SCAN": {"cell_angstrom": [10.5, 10.5, 30.0], "elements": "O O O O O Si Si O O O O O O O Si O O Si O O O Si Si Si Si O O Si O O O Si O Si O O O O O O O Si O O O Si O Si O O Si Si O O Si O Si O O Si Si O O O Si O Si O O Si O Si Hf Hf Hf Hf Hf O O O O Hf O O Hf O Hf Hf Hf O O O O Hf O Hf O O O O O O O O O O O O O O O Hf Hf O Hf O Hf O O O Hf O Hf O O O O Hf O Hf O Hf Hf Hf O O O O O O O O O Hf O V O V O O O O O V V O O O O O O O Sm Sm Sm O Sm O", "tags": "111011110011111000011110100010110000011011011000010000010010110001100001212121212122212122111222111222212211211212212212111122111111212212212211111111111111111111111111", "positions_angstrom": [[3.982, 8.416, 13.104], [2.255, 8.239, 11.044], [2.128, 4.814, 10.279], [6.349, 4.383, 5.965], [7.032, 8.758, 9.75], [2.613, 7.745, 12.653], [1.442, 5.238, 11.712], [1.522, 1.652, 19.062], [3.03, 7.819, 6.317], [0.044, 4.913, 8.695], [10.246, 0.28, 10.207], [7.907, 0.876, 10.999], [6.276, 7.245, 11.713], [5.919, 8.276, 15.608], [2.468, 0.981, 17.917], [4.617, 9.996, 6.485], [5.6, 1.878, 5.971], [1.66, 4.864, 8.752], [2.139, 3.711, 7.719], [0.225, 6.309, 11.466], [8.293, 5.895, 10.706], [6.506, 1.551, 11.437], [2.486, 9.038, 9.632], [7.954, 4.515, 6.229], [6.647, 5.976, 10.785], [3.749, 8.804, 8.666], [10.024, 2.492, 7.651], [2.183, 3.877, 6.098], [6.32, 2.646, 10.232], [4.959, 3.397, 8.044], [10.069, 1.716, 12.291], [9.413, 7.058, 10.98], [3.728, 3.622, 5.668], [8.817, 10.15, 6.365], [9.662, 0.844, 5.633], [1.021, 2.878, 5.503], [1.15, 9.013, 8.664], [5.076, 0.745, 11.443], [6.235, 6.313, 9.258], [2.187, 6.271, 8.156], [6.668, 2.446, 12.782], [3.549, 1.145, 11.05], [5.723, 0.973, 8.444], [9.748, 8.111, 9.784], [2.641, 0.028, 10.276], [6.803, 7.678, 8.516], [1.872, 5.429, 5.69], [10.202, 9.527, 9.148], [5.679, 7.827, 7.347], [1.949, -0.239, 17.022], [5.149, 3.364, 6.417], [10.038, 2.383, 6.023], [9.385, 9.998, 7.866], [8.171, 4.303, 7.844], [5.798, 0.552, 6.862], [3.736, 2.278, 9.925], [9.48, 3.697, 8.593], [8.848, 3.365, 5.483], [2.5, 7.765, 16.092], [4.233, 8.568, 7.152], [7.158, 8.575, 11.428], [9.291, 2.931, 10.011], [7.244, 10.468, 6.482], [8.555, 5.945, 5.712], [9.135, 7.288, 6.432], [2.708, 1.345, 12.385], [5.173, 2.325, 9.171], [8.223, 7.359, 7.791], [0.26, 7.228, 6.609], [1.817, 6.752, 6.645], [8.934, 8.699, 5.63], [9.359, 1.561, 10.864], [1.03, 0.929, 23.986], [4.911, 4.384, 20.256], [3.624, 2.68, 22.902], [8.035, 2.88, 19.079], [8.873, 6.179, 22.878], [1.585, 5.411, 17.25], [2.508, 4.428, 22.606], [7.197, 9.994, 17.311], [7.753, 4.43, 22.594], [2.083, 3.809, 18.297], [4.995, 2.684, 24.375], [7.437, 9.674, 24.412], [6.289, 0.928, 23.998], [9.128, 6.144, 20.803], [3.625, 6.181, 22.899], [0.92, 9.263, 15.538], [8.871, 9.679, 22.877], [2.182, 2.677, 24.423], [8.488, 8.252, 18.832], [2.994, 7.826, 18.67], [6.629, 1.446, 19.6], [6.29, 4.429, 23.995], [10.24, 2.679, 24.353], [1.034, 4.427, 23.988], [3.624, 9.681, 20.805], [6.809, 0.413, 14.742], [3.937, 0.503, 18.454], [5.034, 0.936, 22.416], [5.035, 7.93, 22.415], [7.438, 6.18, 24.409], [2.18, 6.18, 24.415], [7.808, 2.541, 17.077], [7.754, 7.929, 22.591], [10.282, 0.933, 22.397], [8.966, 9.819, 20.816], [2.673, 2.315, 16.982], [10.282, 7.933, 22.398], [6.651, 9.687, 12.407], [6.707, 4.258, 19.577], [6.291, 7.927, 23.993], [7.675, 10.144, 19.247], [7.438, 2.68, 24.411], [1.034, 7.93, 23.986], [0.383, 7.986, 17.402], [3.623, 9.682, 22.898], [4.994, 9.682, 24.37], [6.03, 9.525, 20.226], [2.179, 9.68, 24.419], [10.045, 8.041, 20.131], [4.119, 6.179, 20.761], [8.233, 0.78, 15.915], [9.54, 9.753, 15.676], [10.241, 6.18, 24.353], [4.994, 6.181, 24.375], [4.054, 2.611, 20.741], [4.567, 8.022, 20.143], [8.685, 8.166, 11.947], [4.852, 0.775, 20.312], [0.794, 9.553, 19.962], [7.231, 7.835, 17.195], [8.871, 2.68, 22.878], [10.498, 0.839, 20.269], [2.506, 0.932, 22.603], [10.282, 4.428, 22.4], [3.852, 4.363, 18.596], [2.509, 7.933, 22.605], [5.032, 4.434, 22.415], [9.196, 0.965, 18.738], [10.238, 9.685, 24.352], [7.753, 0.929, 22.6], [8.047, 6.213, 16.675], [5.52, 9.477, 14.09], [0.72, 6.441, 19.564], [10.367, 3.235, 13.764], [9.181, 2.584, 20.749], [1.796, 7.118, 17.563], [9.178, 2.245, 14.757], [1.36, 8.401, 13.533], [1.239, 0.394, 14.459], [5.845, 4.79, 11.518], [5.609, 7.714, 18.364], [10.366, 4.986, 20.133], [5.719, 3.923, 13.059], [9.634, 4.329, 18.74], [9.555, 4.68, 13.961], [4.124, -0.041, 15.109], [2.523, 6.124, 12.573], [6.378, 4.695, 14.361], [1.106, 3.253, 14.862], [0.934, 3.878, 12.345], [4.183, 9.094, 16.978], [8.157, 4.317, 15.688], [0.999, -0.117, 12.35], [4.196, 3.447, 13.451], [2.953, 1.874, 14.671], [1.319, 4.04, 20.167]]}, "notes_on_the_results": {"known_limit": "Where our DFT code holds a lanthanide's 4f shell in the core, it uses pslibrary's PAW files with an added f projector. That projector was set by agreement with VASP, so a repeat in VASP isn't wholly independent. "}, "run_times": ["melt and quench of 2 cells with the learned potential PET-MAD, 64 runs (168 atoms): 2,203 to 5,305 s each on 4 vCPUs (AMD EPYC, Intel Xeon).", "r²SCAN relaxation in our DFT code, 128 runs (168 atoms): 153 to 782 s each on 16 vCPUs (AMD EPYC, Intel Xeon).", "HSE06 single point in our DFT code, 4 runs (168 atoms): 536 to 917 s each on 16 vCPUs (AMD EPYC)."]}